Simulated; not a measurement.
{"formula": "CuMg14MnO16", "space_group": "Pmmm", "property": "relaxed structure and formation energy", "method": {"name": "r²SCAN+U (U = 1.7 eV on Mn)", "program": "dft", "known_error": "On oxides and halides with a U in our tests, it missed measured formation enthalpies by 0.03 eV per atom and volumes by 1% on average. Its competing phases and elements may have used any of our builds. Put on one zero, their energies agreed within 0.13 meV per atom in nine of ten, but about one magnetic run in fifty ended in another state."}, "notes": ["A learned potential took the relaxation's first steps, and DFT finished it. No distortion of lower symmetry was looked for, except any that an order of spins or orbitals brings, so the crystal may be unstable against one.", "The hull is built from a list of measured and predicted phases of these elements, in the same method. Most of those were relaxed by a learned potential and then loosely by DFT, which in a few left the potential's cell as it was.", "The energies of the metals with a U, and of O₂, F₂ and Cl₂, each have a shift that is fitted to measured formation enthalpies.", "The states at the Fermi level are averaged over about 0.1 eV.", "A label such as Mg1 counts that element's sites, in the structure's order.", "The formation energy is relative to fcc Cu, hcp Mg, Mn's fitted energy and O₂'s fitted energy.", "r²SCAN binds monovalent Cu in oxides too weakly against divalent Cu and the metal, by about 0.1 eV for each Cu atom in our test against measurement. So it makes Cu₂O unstable against CuO and Cu, though the real one is stable.", "r²SCAN+U can choose the wrong magnetic order, or give one to a crystal that really has none."], "caution": "Some of these results are doubtful; see the notes after them.", "values": {"formation_energy_eV_per_atom": -2.827, "energy_above_hull_meV_per_atom": 32, "band_gap_eV": 0.0, "states_at_fermi_level_per_eV_per_atom": 0.07, "unenhanced_sommerfeld_coefficient_mJ_per_K2_per_mol_of_atoms": 0.17, "density_g_per_cm3": 3.95, "volume_Å3_per_atom": 9.4, "magnetic_order": "ferrimagnetic", "kind_of_order_is_decided_in_this_method": false, "net_moment_μB_per_formula_unit": 4.0, "dimensions_of_bonding": 3, "is_polar": false, "nearest_neighbours_Å": {"Mg–O": 2.06, "Mn–O": 2.07, "Cu–O": 2.1}, "neighbours": {"Cu": "6 O (2 at 2.10, 2 at 2.14 and 2 at 2.18 Å) [CuO₆ octahedron]", "Mg1, Mg2, Mg3, Mg4, Mg5, Mg6 and Mg7": "6 O at 2.06 to 2.15 Å [MgO₆ octahedron]", "Mn": "6 O (2 at 2.07, 2 at 2.10 and 2 at 2.17 Å) [MnO₆ octahedron]", "O1": "4 Mg (2 at 2.07 and 2 at 2.11 Å) and 2 Cu at 2.10 Å", "O2, O4, O6 and O9": "6 Mg at 2.10 to 2.13 Å", "O3": "2 Mn at 2.10 Å and 4 Mg (2 at 2.14 and 2 at 2.15 Å)", "O5": "1 Mn at 2.07 Å, 4 Mg (2 at 2.10 and 2 at 2.13 Å) and 1 Cu at 2.14 Å", "O7": "5 Mg (1 at 2.06, 2 at 2.08 and 2 at 2.10 Å) and 1 Cu at 2.18 Å", "O8": "5 Mg (1 at 2.07, 2 at 2.10 and 2 at 2.13 Å) and 1 Mn at 2.17 Å"}, "shortest_distances_of_other_pairs_Å": {"Cu–Mg": 2.95, "Mg–Mg": 2.96, "Mg–Mn": 3.0}, "lowest_mixture_of_other_formulas": [{"formula": "MgO", "space_group": "Fm-3m", "share_of_atoms": 0.5, "formation_energy_eV_per_atom": -3.047, "structure_is_from": "the Materials Project"}, {"formula": "Mg6MnO8", "space_group": "Fm-3m", "share_of_atoms": 0.469, "formation_energy_eV_per_atom": -2.85, "structure_is_from": "the Materials Project"}, {"formula": "Cu", "share_of_atoms": 0.031}], "energy_above_that_mixture_meV_per_atom": 32}, "structure": {"cell": {"a": 4.207, "b": 8.424, "c": 8.485}, "sites": [["Cu", "1a", 0, 0, 0], ["Mg", "1c", 0, 0, 0.5], ["Mg", "1g", 0, 0.5, 0.5], ["Mg", "2o", 0.5, 0.2455, 0], ["Mg", "2p", 0.5, 0.249, 0.5], ["Mg", "2s", 0.5, 0, 0.2491], ["Mg", "2t", 0.5, 0.5, 0.253], ["Mg", "4u", 0, 0.2474, 0.2509], ["Mn", "1e", 0, 0.5, 0], ["O", "1b", 0.5, 0, 0], ["O", "1d", 0.5, 0, 0.5], ["O", "1f", 0.5, 0.5, 0], ["O", "1h", 0.5, 0.5, 0.5], ["O", "2m", 0, 0.2542, 0], ["O", "2n", 0, 0.2504, 0.5], ["O", "2q", 0, 0, 0.2575], ["O", "2r", 0, 0.5, 0.2558], ["O", "4v", 0.5, 0.2503, 0.2487]], "relaxed_in": "r²SCAN+U (U = 1.7 eV on Mn)", "before_relaxation": {"source": "a calculated one from the Materials Project", "space_group": "Pmmm", "cell": {"a": 4.268, "b": 8.571, "c": 8.584}, "sites": [["Cu", "1a", 0, 0, 0], ["Mg", "1c", 0, 0, 0.5], ["Mg", "1g", 0, 0.5, 0.5], ["Mg", "2o", 0.5, 0.2454, 0], ["Mg", "2p", 0.5, 0.2488, 0.5], ["Mg", "2s", 0.5, 0, 0.2484], ["Mg", "2t", 0.5, 0.5, 0.2528], ["Mg", "4u", 0, 0.2478, 0.2505], ["Mn", "1e", 0, 0.5, 0], ["O", "1b", 0.5, 0, 0], ["O", "1d", 0.5, 0, 0.5], ["O", "1f", 0.5, 0.5, 0], ["O", "1h", 0.5, 0.5, 0.5], ["O", "2m", 0, 0.2574, 0], ["O", "2n", 0, 0.2498, 0.5], ["O", "2q", 0, 0, 0.2555], ["O", "2r", 0, 0.5, 0.2563], ["O", "4v", 0.5, 0.2501, 0.2488]]}}, "notes_on_the_results": {"notes": ["Through its 6 O, Cu shares edges with 12 Mg, and corners with 2 Cu (Cu–O–Cu 180°), 2 Mg and 2 Mn. Through its 6 O, each Mg shares edges with 0 to 2 Cu, 8 to 12 Mg and 0 to 2 Mn, and corners with 0 to 2 Cu, 4 to 6 Mg (Mg–O–Mg 176 to 180°) and 0 to 2 Mn. Through its 6 O, Mn shares edges with 12 Mg, and corners with 2 Cu, 2 Mg and 2 Mn (Mn–O–Mn 180°).", "Another structure of this formula, one from the Materials Project in space group P4/mmm, lies 6 meV per atom above the crystal.", "The magnetic order is undecided, since the lowest states are too close to rank with confidence.", "Occupations of the d shells' natural orbitals, out of 1 for each spin, with U = 1.7 eV on Mn: Mn, majority 1.00 × 3, 0.98, 0.86 and minority 0.14, 0.12, 0.05 × 2, 0.04.", "The electrons with a U may settle in several states, and this is the lowest that a search found in this cell.", "Its Fermi level lies about 1.1 eV below a gap of about 1.6 eV, with 1 hole between them for every 32 atoms.", "The crystal comes out as a metal with its U, which suits insulators: a U favours moments, and an order of charges or orbitals that would open a gap can be missed."]}, "run_times": {"relaxation_and_ground_state": ["The learned potential PET-OMat, first guess at the structure, which DFT may not use (32 atoms): 11 s on 4 vCPUs (AMD EPYC).", "r²SCAN+U single point, 3 runs (spin-polarised): from 62 s (64 atoms, 54 k-points, light settings) to 1.8 min (32 atoms, 32 k-points) on 16 vCPUs (AMD EPYC), summing to 3.9 min.", "r²SCAN+U search for the lowest filling of the orbitals, 2 runs (32 atoms, 8 k-points, spin-polarised, light settings): 23 to 24 s each on 4 vCPUs (AMD EPYC).", "r²SCAN+U single point, 3 runs (32 atoms, spin-polarised): from 14 s to 20 s (both of those: 24 k-points, light settings) on 4 vCPUs (AMD EPYC), summing to 52 s.", "r²SCAN+U single point, 19 runs (spin-polarised): from 14 s (32 atoms, 90 k-points, light settings) to 81 s (64 atoms, 360 k-points) on 16 vCPUs (AMD EPYC), summing to 11 min.", "r²SCAN+U relaxation, 2 runs (spin-polarised): 60 s (32 atoms, 160 k-points, 8 steps) and 1.9 min (64 atoms, 96 k-points, 9 steps) on 16 vCPUs (AMD EPYC).", "r²SCAN+U single point with band energies, 2 runs (32 atoms, 720 k-points, spin-polarised): 61 s (bands at 8 k-points) and 98 s (bands at 158 k-points) on 16 vCPUs (AMD EPYC).", "Together these used 5.7 vCPU-hours."]}}